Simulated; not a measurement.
{"formula": "NaTlCaBr6", "space_group": "P-31c", "property": "orbital make-up of the electronic states", "method": {"name": "r²SCAN+rVV10, with Löwdin's projections of the states", "program": "our DFT code", "known_error": "In our tests on 61 crystals, our DFT code and VASP agreed within 0.05 eV on a centre and 1 point on a share nine times in ten, but another choice of orbitals often changes a share by 10 to 60% of itself, and typically moves a centre by 0.1 eV, or by 0.3 for an early metal's d and 0.7 for a metal's p."}, "notes": ["Our DFT code projects the states on free atoms' orbitals, made orthogonal by Löwdin's method, and our own script averages over energy, so counts and shares are approximate.", "A shell's centre is the mean energy of the middle 80% of its filled states, over all its element's atoms, and its marks are the means around their 10% and 90% points. Its count includes its share of the bonds, so a formally empty shell has one too.", "Energies are from the valence-band top, and states are counted down to −17 eV. A shell may have gaps between its marks, so its centre is a mean and needn't be a level. Weight in a distant band can pull a mark far out, and the centre too.", "The shares of the highest filled and the lowest empty state are means over any states that are degenerate with them. Those within 0.3 eV can differ, since a flatter band nearby can outweigh that state.", "The rest of the states lies in shells that aren't named, such as most elements' outer s, or in no orbital, as between the atoms. Most metals' empty p shells aren't projected on, so their neighbours' counts and shares take in part of that weight.", "The empty d shell of Ca is projected on for the shares, and not for the counts.", "The d shell of Ca is wide enough to take in part of the neighbours' states, so its weight in the filled states can be too high.", "These states are calculated without spin–orbit coupling, which would split Br 4p and Tl 6p.", "The remaining notes are on the crystal's structure and ground state.", "The gap of a halide in r²SCAN+rVV10 is typically 25 to 35% too narrow, by our tests."], "structure": {"cell": {"a": 7.125, "c": 12.862}, "sites": [["Na", "2b", 0, 0, 0], ["Tl", "2c", "1/3", "2/3", 0.25], ["Ca", "2d", "2/3", "1/3", 0.25], ["Br", "12i", 0.0122, 0.3551, 0.1252]], "relaxed_in": "r²SCAN+rVV10", "starting_structure": "a calculated one from the Alexandria database"}, "values": {"filled_shells": {"Tl 6s": {"electrons_per_atom": 1.1, "centre_eV": -5.47, "lower_mark_eV": -10.4, "upper_mark_eV": -5.3}, "Tl 6p": {"electrons_per_atom": 1.4, "centre_eV": null, "lower_mark_eV": null, "upper_mark_eV": -1.9}, "Br 4p": {"electrons_per_atom": 5.5, "centre_eV": -1.16, "lower_mark_eV": -2.6, "upper_mark_eV": -0.3}}, "shares_within_0.3_eV_of_the_valence_band_top_percent": {"Br 4p": 99, "Ca 3d": 1, "the rest": 1}, "shares_within_0.3_eV_of_the_conduction_band_bottom_percent": {"Br 4p": 52, "Tl 6s": 40, "Ca 3d": 3, "the rest": 5}, "shares_of_the_highest_filled_state_percent": {"Br 4p": 100}, "shares_of_the_lowest_empty_state_percent": {"Br 4p": 44, "Tl 6s": 37, "Ca 3d": 2, "the rest": 17}}, "ground_state": {"method": "r²SCAN+rVV10", "program": "our DFT code", "energy_above_hull_meV_per_atom": 16, "magnetic_order": "none"}, "notes_on_the_results": {"notes": ["Part of Tl 6p lies far down, among the s bands, which pull its lower mark down to −13.5 eV, and can pull its centre too, which comes out at −5.82 eV, so neither is given as a value."]}, "run_times": {"this_property": ["Our DFT code, r²SCAN+rVV10 single point with density of states, 2 runs (18 atoms, 48 k-points, 405-point k-mesh for the density of states): 30 to 32 s each on 16 vCPUs (Intel Xeon).", "Of these, the runs added for the analysis of the shells (methods run: r²SCAN+rVV10) used 8.5 vCPU-minutes.", "Of these, the runs added for the analysis of the band edges (methods run: r²SCAN+rVV10) used 8.0 vCPU-minutes.", "A calculation may also rest on runs that weren't added for it."]}}